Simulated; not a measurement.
{"formula": "Ba2Fe11Ge2O22", "space_group": "P-3m1", "property": "magnetic ground state among collinear orders", "method": {"name": "r²SCAN+U (U = 2.5 eV on Fe)", "program": "dft", "known_error": "On oxides and halides with a U in our tests, it told rightly whether a magnet has a net moment or is an antiferromagnet in 158 of 184, missed measured ordered moments by 0.3 μB on average, and gave an order to 10 of 11 that really have none. Its competing phases and elements may have used any of our builds. Put on one zero, their energies agreed within 0.13 meV per atom in nine of ten, but about one magnetic run in fifty ended in another state."}, "notes": ["The moments are spins alone, and a site's is that within a sphere whose radius is about 0.4 of its atom's shortest bond.", "A label such as Fe1 counts that element's sites, in the structure's order."], "caution": "Some of these results are doubtful; see the notes after them.", "values": {"magnetic_order": "ferrimagnetic", "kind_of_order_is_decided_in_this_method": false, "net_moment_μB_per_formula_unit": 14.0, "magnetisation_T": 0.38, "site_moments_μB": {"Fe1": 3.96, "Fe2": -3.94, "Fe3": -3.74, "Fe4": 3.82, "O1": 0.2, "O2": 0.1, "O3": 0.07, "O4": -0.05, "O5": 0.15}, "spin_polarisation_at_fermi_level_percent": -100, "whole_band_gap_of_the_insulating_spin_eV": 2.15, "list_of_orders": [{"order": "spins opposed in none of the Fe4–Fe4 pairs at 2.84 Å, all of the Fe3–Fe4 pairs at 3.47 Å and all of the Fe2–Fe2 pairs at 6.21 Å", "energy_meV_per_magnetic_atom": -171}, {"order": "the ground state's order (spins opposed in none of the Fe4–Fe4 pairs at 2.84 Å, all of the Fe3–Fe4 pairs at 3.47 Å and none of the Fe2–Fe2 pairs at 6.21 Å)", "energy_meV_per_magnetic_atom": -171}, {"order": "spins opposed in 1/3 of the Fe4–Fe4 pairs at 2.84 Å, 5/6 of the Fe3–Fe4 pairs at 3.47 Å and none of the Fe2–Fe2 pairs at 6.21 Å", "energy_meV_per_magnetic_atom": -150}, {"order": "parallel spins", "energy_meV_per_magnetic_atom": 0}]}, "structure": {"cell": {"a": 5.861, "c": 14.297}, "sites": [["Ba", "2d", "1/3", "2/3", 0.4244], ["Fe", "1a", 0, 0, 0], ["Fe", "2d", "1/3", "2/3", 0.6849], ["Fe", "2d", "1/3", "2/3", 0.9536], ["Fe", "6i", 0.1732, 0.8268, 0.1754], ["Ge", "2c", 0, 0, 0.3752], ["O", "2c", 0, 0, 0.2482], ["O", "2d", "1/3", "2/3", 0.0867], ["O", "6i", 0.1562, 0.8438, 0.914], ["O", "6i", 0.1672, 0.8328, 0.5926], ["O", "6i", 0.4993, 0.5007, 0.2464]], "relaxed_in": "r²SCAN+U (U = 2.5 eV on Fe)", "starting_structure": "a calculated one from the Open Quantum Materials Database"}, "ground_state": {"method": "r²SCAN+U", "program": "dft", "energy_above_hull_meV_per_atom": 4}, "notes_on_the_results": {"notes": ["By their coarse meshes of k-points, the list's energies can be several meV off.", "The polarisation is averaged over about 0.1 eV, and is negative since it favours the minority spin.", "The magnetic order is undecided, since the lowest states are too close to rank with confidence. One of them has opposed spins and no net moment, and the values are for another. Spins are parallel out to 3.06 Å, and opposed in all of the Fe1–Fe3 pairs at 3.45 Å and in all of the Fe3–Fe4 pairs at 3.46 Å.", "No state is clearly lower than this one, of those found from 81 collinear starts. The list's distances and energies, per Fe, are from rougher runs with fewer k-points, on the structure relaxed from parallel spins. With the two compared states relaxed and with the full k-points, this state lies 190 meV per Fe below parallel spins. The list leaves out further states, from −141 up.", "The electrons with a U may settle in several states, and this is the lowest that a search found in this cell.", "The ground state's Fermi level lies about 0.3 eV above a gap of about 1.2 eV, with 1 electron between them for every 37 atoms. It is a half-metal, with its gap in the majority spin.", "The crystal comes out as a metal with its U, which suits insulators: a U favours moments, and an order of charges or orbitals that would open a gap can be missed."]}}